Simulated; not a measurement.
{"formula": "TaNi3", "space_group": "P2_1/m", "property": "an error bar on a formation energy", "method": {"name": "BEEF-vdW's ensemble, starting from the crystal as relaxed in r²SCAN", "program": "VASP 6.6.1", "settings": {"compare": "elements"}, "run_in": "BEEF-vdW", "as_run": ["Energies in BEEF-vdW, by VASP. Each spread is one standard deviation over its ensemble of functionals, with the structures and densities held.", "The crystal was relaxed again in BEEF-vdW, without spin, as its ground state had no moments, and its volume grew by 4.7%."], "by_quantity": ["formation energy: BEEF-vdW, with its ensemble's spread"], "in_general": "The crystal, its elements and competing phases are relaxed in BEEF-vdW, which has an ensemble of variants (Wellendorff et al., 2012). All variants are GGAs with the same dispersion, so their spread misses shared errors. Of our 124 nonmagnetic compounds, 65% had a measured enthalpy within one spread. BEEF-vdW's formation enthalpies averaged 0.18 eV per atom too shallow for insulators, 0.12 for carbides, nitrides and borides, and about right for intermetallics. VASP gives the energies, their parts, forces and stresses, and ASE makes the ensemble's members from the parts. Our own scripts step the structures to their minima, take differences between phases, and work out the members' spread and shares."}, "notes": ["Energies in BEEF-vdW, by VASP. Each spread is one standard deviation over its ensemble of functionals, with the structures and densities held.", "It wasn't set against any competing phase."], "values": {"formation_energy_in_BEEF-vdW_in_eV_per_atom": -0.345, "spread_of_the_formation_energy_over_BEEF-vdW's_ensemble_in_eV_per_atom": 0.035}, "structure": {"cell": {"a": 4.5, "b": 5.073, "c": 8.562, "beta": 100.86}, "sites": [["Ta", "2e", 0.1122, 0.25, 0.3782], ["Ta", "2e", 0.2896, 0.25, 0.8725], ["Ni", "2e", 0.7013, 0.25, 0.1266], ["Ni", "2e", 0.8661, 0.25, 0.6238], ["Ni", "4f", 0.2053, 0.0013, 0.1233], ["Ni", "4f", 0.3864, 0.5026, 0.6268]], "relaxed_in": "r²SCAN", "starting_structure": "a calculated one from the Materials Project"}, "notes_on_the_results": {"notes": ["The crystal was relaxed again in BEEF-vdW, without spin, as its ground state had no moments, and its volume grew by 4.7%.", "Formation energy: −0.345 eV per atom, with a spread of 0.035, from bcc Ta (space group Im-3m) and ferromagnetic fcc Ni (space group Fm-3m)."], "on_the_method": {"uncertainty_of_the_calculation": {"formation energy": "0.04 eV per atom"}}}, "run_times": {"this_calculation": ["VASP, BEEF-vdW single point, 2 runs (16 atoms): 78 s (24 k-points, light settings) and 9.6 min (240 k-points) on 32 vCPUs (AMD EPYC).", "The learned potential PET-OMat, finite-difference Hessian to precondition DFT's relaxation (16 atoms): 11 s on 4 vCPUs (AMD EPYC).", "VASP, BEEF-vdW relaxation (16 atoms, 108 k-points, 6 steps): 15 min on 32 vCPUs (Intel Xeon).", "VASP, BEEF-vdW single point with its error ensemble (16 atoms, 240 k-points): 6.1 min on 32 vCPUs (Intel Xeon).", "VASP, BEEF-vdW single point with its error ensemble, 2 runs (1 atom): 25 s (19×19×19 k-mesh) and 40 s (21×21×21 k-mesh, spin-polarised) on 16 vCPUs (AMD EPYC).", "Together these used 17 vCPU-hours."]}}